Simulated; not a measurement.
{"material": "amorphous Si₈₈Ti₁₂ oxide", "nominal_atomic_percent": {"O": 66.67, "Si": 29.33, "Ti": 4.0}, "how_its_cells_were_made": "The learned potential PET-MAD-S 1.6 cooled 6 melts of about 99 atoms (starting temperature 4200 to 4500 K) at 91 to 99 K/ps, with its pressure corrected to DFT's, to 45% of their starting temperature, and then to 300 K in a few ps. VASP, in r²SCAN+rVV10 without spin, then relaxed each glass's atoms and volume at 0 K. Springs kept the hot anions from pairing. So fast a quench leaves more disorder than a real glass has, and the composition may really crystallise or unmix.", "cell": "Number 2 of 6. One cell's values scatter about the glass's.", "atoms_in_the_cell": {"O": 66, "Si": 29, "Ti": 4}, "structure": {"method": "A learned potential's quench, last relaxed in r²SCAN+rVV10 by our DFT code.", "cubic_cell_side_angstrom": 11.052, "positions_angstrom": {"O": [[6.18, 3.43, 6.62], [3.85, 8.81, 10.11], [5.56, 2.8, 0.45], [7.65, 2.76, 8.59], [0.19, 3.81, 0.72], [5.8, 9.5, 3.03], [1.42, 7.25, 3.24], [1.65, 10.22, 6.5], [5.52, 4.3, 8.94], [2.45, 3.22, 9.47], [5.48, 7.99, 0.98], [4.75, 3.1, 4.56], [7.99, 10.61, 4.04], [6.24, 5.21, 1.14], [2.65, 9.27, 4.35], [3.45, 9.51, 1.63], [1.11, 0.34, 4.15], [5.77, 0.63, 4.48], [9.43, 10.5, 6.46], [5.6, 6.88, 9.62], [3.44, 3.7, 6.72], [8.16, 6.49, 5.64], [6.9, 10.42, 6.45], [6.52, 0.8, 2.0], [0.02, 1.6, 2.12], [10.19, 6.44, 4.08], [8.78, 4.65, 0.74], [0.96, 7.65, 9.03], [7.87, 5.89, 3.01], [0.6, 1.52, 10.46], [9.65, 3.4, 6.96], [10.58, 5.84, 10.17], [9.89, 3.47, 9.61], [4.06, 5.09, 10.78], [3.72, 6.05, 8.06], [5.0, 5.54, 5.75], [4.49, 10.22, 7.69], [10.62, 2.32, 4.71], [1.39, 9.74, 10.78], [10.09, 8.31, 2.22], [5.03, 7.96, 6.65], [8.17, 7.13, 0.75], [0.89, 5.22, 7.93], [2.67, 0.48, 9.13], [1.8, 2.91, 3.52], [3.95, 4.0, 2.11], [3.79, 1.39, 3.02], [4.54, 0.38, 0.18], [3.56, 1.07, 5.81], [8.24, 9.71, 0.63], [4.09, 7.47, 3.2], [1.23, 2.11, 7.72], [6.34, 9.31, 9.79], [2.84, 6.93, 5.55], [7.02, 0.73, 10.56], [7.49, 7.97, 7.66], [0.06, 8.99, 4.59], [8.44, 10.23, 8.97], [10.98, 9.97, 8.61], [7.66, 5.32, 7.92], [8.25, 1.64, 5.6], [9.8, 1.22, 8.35], [9.83, 6.77, 7.76], [10.17, 8.46, 10.64], [2.33, 2.25, 1.07], [8.8, 4.14, 4.62]], "Si": [[4.83, 3.95, 5.91], [0.39, 8.97, 9.79], [4.65, 5.59, 9.34], [0.73, 2.29, 0.83], [10.94, 7.76, 3.51], [4.96, 4.26, 0.84], [0.61, 1.78, 3.64], [2.75, 7.68, 4.09], [7.57, 10.3, 10.31], [4.43, 1.5, 4.52], [10.09, 4.47, 10.85], [9.68, 10.71, 8.06], [7.75, 5.71, 1.42], [8.76, 5.74, 4.35], [8.29, 6.65, 7.25], [5.86, 1.21, 0.56], [4.68, 8.65, 2.24], [3.03, 2.71, 2.46], [0.03, 6.36, 8.7], [4.11, 6.66, 6.53], [9.2, 8.38, 0.86], [8.14, 0.01, 5.61], [6.55, 10.9, 3.31], [9.31, 2.87, 5.46], [5.31, 8.22, 10.45], [9.25, 2.7, 8.38], [1.69, 1.76, 9.28], [1.31, 9.99, 4.93], [6.78, 3.97, 8.01]], "Ti": [[2.01, 3.81, 7.8], [3.07, 0.06, 7.26], [6.11, 9.18, 7.48], [3.15, 10.2, 11.02]]}}, "density": {"method": "The volume that VASP's r²SCAN+rVV10 gave after the learned potential's quench.", "known_error": "It was 4% from the measured density (root mean square) in 45 oxide glasses and dense films.", "g_per_cm3": 2.54}, "thermal_conductivity": {"method": "Calculated by the harmonic theory of Allen and Feldman, in r²SCAN+rVV10 without spin, by our plane-wave PAW DFT code. That relaxed the cell's atoms again at its volume, to 0.003 eV/Å, and found its force constants by perturbation theory, at 500 eV and Γ. They were interpolated to 4×4×4 wavevectors, with the long-ranged forces of the Born charges. A mode's diffusivity sums its couplings to the others by the heat flux, and we gave that sum's delta function a Gaussian's standard deviation of 1.5 meV, which is four spacings of the lower half of the modes. The modes have Bose–Einstein statistics, and the structure is frozen at every temperature. Anharmonicity, the long free paths of sound waves, any electrons' heat and a film's interfaces are left out.", "known_error": "It usually reads low, and it failed its check on films. For about 55 bulk oxide glasses at room temperature, it gave a median 0.8 of the measured value, and 0.65 to 1.1 for eight in ten. About a quarter of those were measured as diffusivities, which we multiplied by our own heat capacities. For 19 oxide and nitride films the median was 0.8 too, but that range was 0.5 to 1.6, and it predicted the changes between one laboratory's films no better than assuming none. In–Zn and In–Ga–Zn oxides read 0.45 to 0.75, and no oxide of Hf or Zr could be checked. Other temperatures are nearly unchecked, and the cold values can be much lower still, as Si₃N₄'s was at 100 K.", "at_300_k_w_per_m_k": 0.989, "along_x_y_and_z_at_300_k_w_per_m_k": [0.918, 1.01, 1.03], "by_temperature_w_per_m_k": {"100 K": 0.496, "150 K": 0.686, "200 K": 0.819, "250 K": 0.916, "300 K": 0.989, "400 K": 1.09, "500 K": 1.15, "600 K": 1.2}}, "dielectric_response": {"method": "Perturbation theory in r²SCAN+rVV10 by our DFT code, on a shifted 2×2×2 mesh, with the ions' part from the harmonic modes at Γ. One soft mode can dominate that part in a cell.", "known_error": "These weren't themselves checked against measurements. In 356 oxide cells both constants were a median 2% above those of a method in VASP, whose static constant erred by about 25% against measured oxides. That one was 1.6 to 1.8 times too high for five of nine films with much La or Zr, and only 0.4 to 0.6 of the four highest measured constants, those of Nb₂O₅, SrTa₂O₆, LaLuO₃ and a bismuth borate.", "electronic_dielectric_constant": 2.5, "static_dielectric_constant": 5.24, "mean_born_charges_e": {"O": -1.72, "Si": 3.36, "Ti": 4.01}}, "run_times": ["r²SCAN+rVV10 relaxation, perturbation theory with a field and Allen–Feldman sums in our DFT code (99 atoms): 433 s on 16 vCPUs (AMD EPYC)."]}